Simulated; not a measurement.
{"formula": "Li2ZrSe3", "space_group": "C2/m", "property": "Bader charges", "method": {"name": "r²SCAN, with Bader's analysis of the density", "program": "our DFT code", "known_error": "In our tests on over 100 crystals, our DFT code's and VASP's mean charges of an element differed by 0.01 e in the median, and by about 0.3 e at most, in perchlorates, where our DFT code's match a calculation with all the electrons."}, "notes": ["A Bader charge is not an oxidation state: in a salt it's usually smaller, and in an alloy it also counts how the atoms share the space.", "Our own script averages the atoms' charges, and gives any maximum of the density on a bond between two like atoms of a non-metal or metalloid to those atoms.", "The remaining notes are on the crystal's structure and ground state.", "The gap in r²SCAN is typically 20 to 30% too narrow, by our tests."], "structure": {"cell": {"a": 6.715, "b": 11.627, "c": 6.762, "beta": 109.43}, "sites": [["Li", "2a", 0, 0, 0], ["Li", "2d", 0, 0.5, 0.5], ["Li", "4g", 0, 0.3318, 0], ["Zr", "4h", 0, 0.1668, 0.5], ["Se", "4i", 0.2365, 0, 0.7455], ["Se", "8j", 0.247, 0.1721, 0.2578]], "relaxed_in": "r²SCAN", "starting_structure": "a calculated one from the Alexandria database"}, "values": {"mean_charges_e": {"Li": 0.9, "Zr": 2.08, "Se": -1.3}, "mean_basin_volumes_Å3": {"Li": 3.9, "Zr": 13.3, "Se": 34.5}}, "ground_state": {"method": "r²SCAN", "program": "our DFT code", "energy_above_hull_meV_per_atom": 0, "magnetic_order": "none"}, "run_times": {"this_property": ["Our DFT code, r²SCAN single point with Bader charges (12 atoms, 180 k-points): 47 s on 4 vCPUs (Intel Xeon)."]}}